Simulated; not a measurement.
{"formula": "K2NiO2", "space_group": "I4/mmm", "property": "lattice thermal conductivity", "of": {"temperature_K": 300}, "method": {"name": "the phonons' Boltzmann equation with three-phonon, four-phonon and isotope scattering but none by spins, and wave-like tunnelling between branches, on forces from r²SCAN+U", "program": "The DFT code, phono3py 4.13 and FourPhonon 1.3, with our own scripts for the force constants", "known_error": "In our test of r²SCAN near 300 K on 44 crystals that are bonded in three dimensions, it lay typically 13% above single crystals' measured values and 50% above polycrystals', and one in ten was off by a factor of 2. None of those was a metal or a magnet, or held hydrogen."}, "notes": ["The conductivity is a mean over directions, for the perfect lattice as it is at 0 K, whether or not that survives to this temperature.", "The force constants were fitted to the forces in 62 randomly displaced supercells, with Born charges found by perturbation theory with PBEsol+U, on the crystal as relaxed in that, with a U of 6.2 eV on Ni.", "The strongest bonds set the cubic forces' share, which says little of a loosely held atom.", "The carriers' medians are weighted by the heat that each mode carries, and that of the free path needn't be the product of the other two. These medians follow whichever modes still carry the heat, so more scattering can raise them.", "Branches are counted from the lowest at each wavevector.", "The phonons' mesh has 2,890 wavevectors, and a listed mode's share of the heat is that of all its equivalent wavevectors together. The modes nearest Γ also stand for the longer waves that the mesh misses, so their shares, and those of the lowest frequencies, depend on the mesh. The four-phonon rates are sampled at random, so the lifetime and share of a mode that is scattered mostly that way can be far off.", "Tunnelling between branches is in the conductivity, and is left out of the shares of the heat and of the medians.", "The heat capacity and the diffusivity too are the vibrations' alone.", "Wavevectors q are in the reciprocal axes of the conventional cell.", "The remaining notes are on the crystal's structure and ground state.", "In our tests on oxides, the gap in r²SCAN with a U missed measured ones by 0.5 eV on average, and was about as often too wide as too narrow.", "r²SCAN+U can choose the wrong magnetic order, or give one to a crystal that really has none."], "caution": "The crystal's structure or ground state is in some doubt; see the notes after the results.", "structure": {"cell": {"a": 3.913, "c": 12.846}, "sites": [["K", "4e", 0, 0, 0.3431], ["Ni", "2a", 0, 0, 0], ["O", "4e", 0, 0, 0.1321]], "relaxed_in": "r²SCAN+U (U = 2.4 eV on Ni)", "starting_structure": "a measured one from the Crystallography Open Database"}, "values": {"conductivity_W_per_m_K": 3.8, "conductivity_by_axis_W_per_m_K": {"a": 3.3, "b": 3.3, "c": 4.8}, "isotopically_pure_conductivity_W_per_m_K": 3.8, "conductivity_in_100_nm_grains_W_per_m_K": 3.0, "conductivity_by_axis_within_one_100_nm_grain_W_per_m_K": {"a": 2.5, "b": 2.5, "c": 4.0}, "frequency_below_which_heat_is_carried_in_100_nm_grains_cm-1": {"50%": 75, "90%": 129}, "percent_of_heat_by_the_lowest_three_branches_in_100_nm_grains": 75, "lattice_thermal_diffusivity_mm2_per_s": 2.1, "isochoric_heat_capacity_MJ_per_m3_K": 1.84, "heat_carriers": {"median_free_path_nm": 12, "median_speed_km_per_s": 2.0, "median_lifetime_ps": 5.7, "percent_of_heat_capacity_that_carries_half_the_heat": 4.1}, "frequency_below_which_heat_is_carried_cm-1": {"50%": 66, "90%": 123}, "percent_of_heat_by_frequency_cm-1": {"0 to 20": 12, "20 to 40": 17, "40 to 60": 14, "60 to 80": 22, "80 to 100": 15, "100 to 120": 9, "120 to 140": 6, "140 to 160": 2, "over 160": 3}, "percent_of_heat_by_branch": {"1": 38, "2": 21, "3": 21, "4": 5, "5": 7, "6": 3, "7 to 15": 6}, "modes_that_carry_the_most_heat": [{"branch": 1, "at": "q = (1/17, 1/17, 0)", "equivalent_wavevectors": 4, "frequency_cm-1": 14, "speed_km_per_s": 1.9, "lifetime_ps": 330, "percent_of_heat": 3.2}, {"branch": 3, "at": "q = (1/17, 0, 0)", "equivalent_wavevectors": 4, "frequency_cm-1": 20, "speed_km_per_s": 4.0, "lifetime_ps": 55, "percent_of_heat": 2.6}, {"branch": 1, "at": "q = (1/17, 0, 0)", "equivalent_wavevectors": 4, "frequency_cm-1": 10, "speed_km_per_s": 2.0, "lifetime_ps": 190, "percent_of_heat": 2.3}, {"branch": 1, "at": "q = (1/17, 1/17, 1/5)", "equivalent_wavevectors": 8, "frequency_cm-1": 18, "speed_km_per_s": 2.1, "lifetime_ps": 100, "percent_of_heat": 2.0}, {"branch": 3, "at": "q = (1/17, 0, 1/5)", "equivalent_wavevectors": 8, "frequency_cm-1": 33, "speed_km_per_s": 4.9, "lifetime_ps": 14, "percent_of_heat": 1.7}, {"branch": 2, "at": "q = (0, 0, 1/5)", "equivalent_wavevectors": 2, "frequency_cm-1": 11, "speed_km_per_s": 2.1, "lifetime_ps": 160, "percent_of_heat": 1.1}, {"branch": 1, "at": "q = (0, 0, 1/5)", "equivalent_wavevectors": 2, "frequency_cm-1": 11, "speed_km_per_s": 2.1, "lifetime_ps": 160, "percent_of_heat": 1.1}, {"branch": 2, "at": "q = (1/17, 0, 1/5)", "equivalent_wavevectors": 8, "frequency_cm-1": 19, "speed_km_per_s": 2.7, "lifetime_ps": 26, "percent_of_heat": 1.0}], "heat_capacity_weighted_anharmonic_linewidth_percent_of_frequency": 3.9, "that_linewidth_without_four_phonon_scattering_percent": 2.2, "cubic_forces_at_classical_thermal_displacements_percent_of_harmonic": 27, "four_phonon_percent_of_heat_carrying_phonons_scattering": 19, "tunnelling_percent_of_conductivity": 5}, "ground_state": {"method": "r²SCAN+U", "program": "dft", "energy_above_hull_meV_per_atom": 0, "magnetic_order": "antiferromagnetic"}, "notes_on_the_results": {"notes": ["The forces are those of the antiferromagnetic state that was calculated, at 0 K. Its spins then have less symmetry than the crystal, so the fit averages the force constants over their domains, and misses the harmonic forces by 0.6%. Heat that the spins carry is left out, and so is their scattering of phonons. That scattering would lower the lattice's part, above all where the spins are disordered. In our test at 300 K, MnF₂, MnO and MnTe, and NiO and Fe₂O₃ with a U, came out at 0.7 to 1.4 times their measured conductivities, but Cr₂O₃ at 3.4 times.", "The conductivity would be 28% higher without four-phonon scattering, and unchanged in the relaxation-time approximation.", "Our own correction for the longest sound waves, which phono3py's mesh samples poorly, gives 6% of the conductivity.", "The grains' walls are taken to scatter every phonon. The conductivity in grains includes 0.19 W/(m K) of tunnelling, which was calculated again with the walls' scattering added to the modes' widths. The values by axis within one grain include tunnelling.", "Tunnelling isn't calculated again for the mean values without four-phonon scattering and with one isotope of each element, but is held at 0.19 W/(m K).", "By the fitted force constants, the lowest optical mode at Γ is 87 cm⁻¹, moving the atoms mostly perpendicular to c, with 66% of its kinetic energy on K and 34% on O; and the lowest mode of the waves that double the cell, at the zone-boundary point q = (0, 0, 1), is 52 cm⁻¹, moving the atoms mostly perpendicular to c, with 44% of its kinetic energy on Ni, 37% on K and 19% on O. A mode can be low because its atoms are heavy, so these shares needn't show which atom is held most loosely.", "A separate calculation of its harmonic spectrum, by frozen waves, found no imaginary mode at its own wavevectors.", "The remaining notes are on the crystal's structure and ground state.", "The lowest calculated mixture of competing phases rests on the fitted energy of Ni, with which that metal's compounds are usually off by 0.1 eV for each of its atoms, and seldom by over 0.3. Alloys and other metal-rich compounds of Ni are left out in r²SCAN+U, and one of them might lower the mixture."]}, "run_times": {"this_property": ["Drawing of randomly displaced supercells: 1 s on 4 vCPUs (AMD EPYC).", "r²SCAN+U single point, 37 runs (spin-polarised): from 41 s (30 atoms, 6 k-points) to 4.5 min (50 atoms, 6 k-points) on 4 vCPUs, summing to 60 min.", "r²SCAN+U single point, 29 runs (spin-polarised): from 13 s (30 atoms, 2×2×2 k-mesh) to 65 s (40 atoms, 2×2×2 k-mesh) on 16 vCPUs, summing to 18 min.", "PBEsol+U single point, 2 runs (10 atoms, spin-polarised): 5 s (48 k-points) and 15 s (200 k-points) on 4 vCPUs (Intel Xeon).", "PBEsol+U relaxation (10 atoms, 48 k-points, spin-polarised, 5 steps): 8 s on 4 vCPUs (Intel Xeon 6975P-C).", "PBEsol+U single point with band energies, 2 runs (10 atoms, 200 k-points, spin-polarised): 18 s (bands at 12 k-points) and 21 s (bands at 63 k-points) on 4 vCPUs (Intel Xeon).", "PBEsol+U DFPT permittivity and Born charges with their ground state (10 atoms, 96 k-points, 384-point k-mesh for the field's response in a reduced basis, 640-point k-mesh for the sum of the electric susceptibility, spin-polarised): 2.5 min on 16 vCPUs (AMD EPYC).", "phono3py and FourPhonon, phonon Boltzmann transport with three-phonon scattering and randomly sampled four-phonon processes, after a fit of force constants to given forces (5 atoms, 2,890 three-phonon q-points): 3.4 min on 16 vCPUs (AMD EPYC).", "Together these used 10 vCPU-hours."]}}